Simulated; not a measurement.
{"formula": "LiLa5Si4ON10", "space_group": "P1", "property": "elastic stiffness", "method": {"name": "r²SCAN, from the stresses under strains of about 1% with the atoms relaxed, at 0 K", "program": "dft", "known_error": "In our tests of r²SCAN on semiconductors and insulators without moments, the bulk modulus was typically 6% from the measured one (167 crystals), and the shear modulus 4%, mostly too high (57)."}, "notes": ["The constants are the independent ones, in Voigt's notation, with x along a and y in the plane of a and b.", "The first three moduli are a polycrystal's, as Hill's means of Reuss's and Voigt's bounds, and they give the sound speeds and the Debye temperature. The hydrostatic bulk modulus is a single crystal's, in the limit of zero pressure. The minimum conductivity is Cahill's estimate of what vibrations alone would carry in the same solid fully disordered, at high temperature, and isn't the crystal's.", "An elastically stable crystal can still have unstable vibrations.", "The remaining notes are on the crystal's structure and ground state.", "The gap in r²SCAN is typically 20 to 30% too narrow, by our tests."], "values": {"bulk_modulus_GPa": 143, "shear_modulus_GPa": 77.2, "young_modulus_GPa": 196, "poisson_ratio": 0.27, "elastically_stable": true, "elastic_constants_GPa": {"C11": 279, "C12": 106, "C13": 102, "C22": 229, "C23": 80.4, "C33": 231, "C44": 85.5, "C55": 75.3, "C66": 84.4, "C14": -11.2, "C15": 3.1, "C16": -3.8, "C24": 15.6, "C25": 20.1, "C26": -6.1, "C34": -22.2, "C35": 9.7, "C36": -8.9, "C45": -3.3, "C46": 7.1, "C56": 4.8}, "density_g_per_cm3": 5.6, "hydrostatic_bulk_modulus_GPa": 141, "bulk_modulus_bounds_GPa": [141, 146], "shear_modulus_bounds_GPa": [75.3, 79.1], "universal_anisotropy_index": 0.29, "bulk_over_shear_modulus": 1.86, "young_moduli_along_x_y_z_GPa": [208, 168, 178], "linear_compressibilities_along_x_y_z_per_TPa": [1.55, 2.77, 2.79], "longitudinal_sound_speed_km_per_s": 6.63, "transverse_sound_speed_km_per_s": 3.71, "mean_sound_speed_km_per_s": 4.13, "debye_temperature_K": 514, "minimum_lattice_thermal_conductivity_W_per_m_K": 1.4}, "structure": {"cell": {"a": 5.748, "b": 6.537, "c": 8.35, "alpha": 103.19, "beta": 107.42, "gamma": 94.63}, "sites": [["Li", "1a", -0.0368, 0.0009, -0.0231], ["La", "1a", 0.0023, 0.4881, 0.9977], ["La", "1a", 0.2199, 0.275, 0.3794], ["La", "1a", 0.4185, 0.1406, 0.8415], ["La", "1a", 0.5939, 0.8395, 0.1728], ["La", "1a", 0.7877, 0.7246, 0.6337], ["Si", "1a", 0.1281, 0.7864, 0.4167], ["Si", "1a", 0.3345, 0.6398, 0.7683], ["Si", "1a", 0.6804, 0.3527, 0.2504], ["Si", "1a", 0.8848, 0.2034, 0.6024], ["O", "1a", 0.2486, 0.8662, 0.281], ["N", "1a", -0.0033, 0.9939, 0.4965], ["N", "1a", 0.1473, 0.3966, 0.7079], ["N", "1a", 0.2082, 0.8168, 0.8945], ["N", "1a", 0.3344, 0.7055, 0.5751], ["N", "1a", 0.382, 0.3751, 0.1424], ["N", "1a", 0.6408, 0.6447, 0.8799], ["N", "1a", 0.6777, 0.2955, 0.4461], ["N", "1a", 0.791, 0.1266, 0.7582], ["N", "1a", 0.7939, 0.1624, 0.1266], ["N", "1a", 0.8871, 0.5848, 0.2961]], "relaxed_in": "r²SCAN", "starting_structure": "a calculated one from the Materials Project"}, "ground_state": {"method": "r²SCAN", "program": "dft", "energy_above_hull_meV_per_atom": 0, "magnetic_order": "none"}, "run_times": {"this_property": ["r²SCAN relaxation in a fixed cell for the elastic constants, 11 runs (21 atoms, 72 k-points): from 60 s (4 steps) to 5.2 min (6 steps) on 4 vCPUs, summing to 36 min.", "r²SCAN relaxation in a fixed cell for the elastic constants (21 atoms, 72 k-points, 6 steps): 68 s on 16 vCPUs (Intel Xeon).", "r²SCAN relaxation in a fixed cell for the elastic constants (21 atoms, 72 k-points, 6 steps): 5 s on one H100 GPU.", "Together these used 2.7 vCPU-hours and 5 s of an H100."]}}